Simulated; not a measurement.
{"formula": "MnNi6Ir", "space_group": "P4/mmm", "property": "relaxed structure and formation energy", "method": {"name": "r²SCAN", "program": "dft", "known_error": "On magnetic metals in our tests, it missed measured formation enthalpies by 0.08 eV per atom and volumes by 2% on average. Its competing phases and elements may have used any of our builds. Put on one zero, their energies agreed within 0.13 meV per atom in nine of ten, but about one magnetic run in fifty ended in another state."}, "notes": ["A learned potential took the relaxation's first steps, and DFT finished it. No distortion of lower symmetry was looked for, except any that an order of spins or orbitals brings, so the crystal may be unstable against one.", "The values with spin–orbit coupling rest on a further run, with no atom moved and the spins started along c. All the others leave it out.", "The hull is built from a list of measured and predicted phases of these elements, in the same method. Most of those were relaxed by a learned potential and then loosely by DFT, which in a few left the potential's cell as it was.", "In our tests the cohesive energies of 22 transition metals missed by 0.4 eV per atom on average, and a compound carries its elements' errors in proportion.", "The states at the Fermi level are averaged over about 0.1 eV.", "A label such as Ni1 counts that element's sites, in the structure's order.", "The formation energy is relative to antiferromagnetic δ-Mn (lower in r²SCAN than its usual form), ferromagnetic fcc Ni and fcc Ir.", "Our list of phases has no other structure of this formula, so none was compared.", "The magnetic orders were compared without spin–orbit coupling, which is strong on Ir, and can change which is lowest.", "r²SCAN can give a metal moments that are too large, or that the real one lacks, and can choose the wrong order."], "values": {"formation_energy_eV_per_atom": -0.086, "energy_above_hull_meV_per_atom": 31, "cohesive_energy_eV_per_atom": 4.87, "band_gap_eV": 0.0, "states_at_fermi_level_per_eV_per_atom": 0.97, "unenhanced_sommerfeld_coefficient_mJ_per_K2_per_mol_of_atoms": 2.28, "density_g_per_cm3": 10.81, "volume_Å3_per_atom": 11.51, "magnetic_order": "ferromagnetic", "kind_of_order_is_decided_in_this_method": true, "net_moment_μB_per_formula_unit": 9.84, "formation_energy_with_spin_orbit_eV_per_atom": -0.091, "band_gap_with_spin_orbit_eV": 0.0, "states_at_fermi_level_with_spin_orbit_per_eV_per_atom": 0.92, "dimensions_of_bonding": 3, "is_polar": false, "nearest_neighbours_Å": {"Ni–Ni": 2.51, "Mn–Ni": 2.52, "Ni–Ir": 2.52}, "neighbours": {"Mn": "12 Ni (4 at 2.52 and 8 at 2.55 Å) [cuboctahedron]", "Ni1": "2 Mn at 2.52 Å, 2 Ir at 2.52 Å and 8 Ni at 2.54 Å [cuboctahedron]", "Ni2": "8 Ni (2 at 2.51 and 6 at 2.54 Å), 2 Ir at 2.53 Å and 2 Mn at 2.55 Å [cuboctahedron]", "Ir": "12 Ni (4 at 2.52 and 8 at 2.53 Å) [cuboctahedron]"}, "shortest_distances_of_other_pairs_Å": {"Mn–Ir": 3.57, "Mn–Mn": 3.62, "Ir–Ir": 3.62}, "lowest_mixture_of_other_formulas": [{"formula": "Ni", "share_of_atoms": 0.75}, {"formula": "MnIr", "space_group": "P4/mmm", "share_of_atoms": 0.25, "formation_energy_eV_per_atom": -0.471, "structure_is_by_analogy": true}], "energy_above_that_mixture_meV_per_atom": 31}, "structure": {"cell": {"a": 5.046, "c": 3.615}, "sites": [["Mn", "1a", 0, 0, 0], ["Ni", "2f", 0, 0.5, 0], ["Ni", "4k", 0.2512, 0.2512, 0.5], ["Ir", "1c", 0.5, 0.5, 0]], "relaxed_in": "r²SCAN", "before_relaxation": {"source": "a calculated one from the Alexandria database", "space_group": "P4/mmm", "cell": {"a": 5.1, "c": 3.62}, "sites": [["Mn", "1a", 0, 0, 0], ["Ni", "2f", 0, 0.5, 0], ["Ni", "4k", 0.2504, 0.2504, 0.5], ["Ir", "1c", 0.5, 0.5, 0]]}}, "run_times": {"relaxation_and_ground_state": ["The learned potential PET-OMat, first guess at the structure, which DFT may not use (8 atoms): 7 s on 4 vCPUs (Intel Xeon).", "r²SCAN single point, 6 runs (spin-polarised): from 16 s (8 atoms, 175 k-points) to 81 s (16 atoms, 256 k-points, light settings) on 4 vCPUs (Intel Xeon), summing to 3.3 min.", "r²SCAN single point, 2 runs (spin-polarised): 12 s (16 atoms, 8×8×8 k-mesh) and 28 s (32 atoms, 128 k-points, light settings) on 16 vCPUs (AMD EPYC).", "r²SCAN relaxation, 2 runs (spin-polarised, 5 steps): 12 s (16 atoms, 6×6×6 k-mesh) and 13 s (8 atoms, 432 k-points) on 16 vCPUs (AMD EPYC).", "r²SCAN single point, 3 runs (spin-polarised, light settings): from 21 s (16 atoms, 224 k-points) to 67 s (32 atoms, 128 k-points) on 16 vCPUs, summing to 1.8 min.", "r²SCAN single point, 2 runs (16 atoms, spin-polarised, light settings): 83 s (256 k-points) and 87 s (224 k-points) on 4 vCPUs (Intel Xeon).", "r²SCAN single point with band energies (8 atoms, 882 k-points, bands at 228 k-points, spin-polarised): 23 s on 16 vCPUs (Intel Xeon).", "r²SCAN single point with density of states (8 atoms, 250 k-points, 2,000-point k-mesh for the density of states, spin-polarised): 8 s on 16 vCPUs (AMD EPYC).", "r²SCAN+SOC single point with density of states (8 atoms, 250 k-points, 2,000-point k-mesh for the density of states): 17 s on 16 vCPUs (AMD EPYC).", "Together these used 84 vCPU-minutes."]}}